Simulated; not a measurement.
{"defect": "interstitial O", "place": "3.5 Å into the amorphous HfO₂ from interface 1, the Ga face, (0001), of GaN under HfO₂", "stack": "HfO₂ on GaN(0001)", "series": ["interstitial O in a stack of HfO₂ on GaN(0001), by its depth at interface 1, the Ga face, (0001), of GaN under HfO₂"], "model": "The clean cell has 263 atoms and is 11.5 × 11.5 Å in the plane. It repeats 13 Å of GaN and 10 Å of amorphous HfO₂, with no vacuum. The cell is a periodic stack of 13 Å of GaN(0001), at its own r²SCAN lattice in the plane, and 10 Å of amorphous HfO₂, of about 9.7 g/cm³. The channel's two faces have 14 Ga–O, 12 N–Hf, 3 N–H and 1 Ga–H bonds. The film has just enough oxygen to close every shell. The learned potentials NEP89 and PET-MAD melted the film and cooled it over about 110 ps, with restraints that kept the faces' chosen bonds, the layers and a small dipole, and kept it from crystallising. It was chosen from several such quenches for a clean gap and a weak field in the channel, in r²SCAN. r²SCAN made and undid 12 defects in it, to let it settle, and relaxed its atoms and its period. A real interface has many local structures, and this is only one model.", "method": "Plane-wave PAW DFT in our DFT code, with waves that fade out about a cutoff of 510 eV and end at 561, the one k-point (¼, ¼, ¼) and 0.01 eV of Gaussian smearing. The meta-GGA r²SCAN and the screened hybrid HSE06 each relaxed all the atoms, at a fixed lattice. The learned potential PET-MAD, which knows no charge, relaxed 78 starts near this site and proposed 32 forms. Rough neutral single points, and then the relaxed states' orbitals, suggested which charges could be stable with the Fermi level between about -0.9 and 4.7 eV on HSE06's scale below. No charge past ±4 was tried, nor past ±2 in a cell that differs from the clean one only by an O atom or an added H. r²SCAN relaxed the likeliest forms, and some that were built by rule, with the charge 0, −1 or −2. In each charge that it held, it also relaxed any new form among the lowest two that another learned potential found from those forms and 32 or more distortions. That search had two rounds, whose starts and forms are counted together, repeats included. The second had more and other distortions, and handed up to twice as many forms to r²SCAN. HSE06 relaxed the lowest of them and further starts, with the charge 0, −1 or −2. Each charge's lowest state was then solved again, in every functional, with a free spin and a search for lower electronic states. A charge counts only if it stays at the defect. Its periodic images are removed by this study's own solution of Komsa and Pasquarello's model, with a Gaussian charge and a fitted dipole between layers of calculated permittivity, lined up at the far atoms. As a check, HSE06 relaxed each state again in a cell of twice the area, without that search. A layer's band edges are calculated apart, in the same functional on a k-mesh, and lined up by the potential at its inner atoms. They are the bulk material's, and lack a thin layer's confinement, though a monolayer's are those of the lone sheet. A crystal's have r²SCAN's shift from spin–orbit coupling, which nothing else has, and a glass's lie in the tails of its bands. No energy has vibrations or temperature.", "known_errors": "Against 10 measured levels of dangling bonds at Si and SiC under SiO₂, HSE06 was 0.58 eV off on average (28% of the gap). That failed our check, as it did no better between like cases than predicting no change. On Si its +1/0 levels were on average 0.31 eV too low (28%), and its 0/−1 levels 0.13 eV too high (12%). On SiC those of a C adatom over a second-layer C, which may not be the measured centre, were 2.01 eV too high (62%). On the hollow site, which was tried afterwards, its +1/0 level was 0.43 eV too low (13%), and its 0/−1 level 0.92 eV too high (28%). Against 46 measured levels of main-group defects in bulk crystals, placed in the middle of such stacks' channels, HSE06 gave a value for 43, and was 0.13 eV off on average (7% of the gap). That missed our marks, but beat predicting no change between like cases. Against 24 measured levels of transition metals placed likewise, HSE06 was 0.18 eV off on average (13% of the gap). That passed our check. Against 9 measured levels in insulators, which are less surely assigned, HSE06 gave a value for 7, and was 0.54 eV off on average (8% of the insulator's calculated gap), mostly too low. That missed our marks, but beat predicting no change between like cases. Against 36 measured valence offsets at insulators, HSE06 was 0.73 eV off on average (36% of their size), mostly too low. That missed our marks, but beat predicting no change between like cases. HSE06's isotropic hyperfine couplings were a median of 22% from 9 measured ones. That missed our marks, but beat predicting no change between like cases. This stack's HSE06 barrier for holes from GaN into amorphous HfO₂, at its (0001) face, is 0.45 eV (75%) over the median of 5 laboratories' measurements, which span 1.1 eV. This stack's HSE06 barrier for holes from GaN into amorphous HfO₂, at its (000-1) face, is 0.71 eV (51%) under one laboratory's measurement. A 4×4 k-mesh moved r²SCAN's formation energies of seven defects by up to 0.03 eV (about 1%) in a stack on Si that is 12 Å wide, and a Si vacancy's by 0.18 eV (about 5%) in one of 11 Å. The search for forms had one round unless the method says two, and it can miss a lower one, above all in a glass. After one round, a harder search put some charge over 0.1 eV lower in r²SCAN in 18 of 70 random defects, by 0.55 eV on average (19% of those formation energies) and up to 1.3. After two, a third round did so in 8 of 50 others, by 0.47 eV on average (23% of those formation energies) and up to 1.0. A state with fewer than two unpaired electrons had our DFT code's light search for lower electronic states, and its standard one lowered none of 180 such states. In 139 defects, VASP's r²SCAN levels on the same structures differed by 0.02 eV on average (0.8% of the first layer's HSE06 gap).", "notes": ["In HSE06's charge 0 the stack has rebonded well beyond the defect, and an atom over 5 Å away has moved by over 1 Å. Its energy and levels include that rearrangement.", "In HSE06's charge 0, −1 and −2 the atoms that have moved or rebonded reach nearly or right across the cell, so that form may need its own periodic images. A cell of twice the area gave no check of it.", "The defect may have further levels in its own layer's wider gap, since a charge whose orbital lies in the bands of GaN can't be kept on it here."], "conventions": "Edges, levels and orbitals count from each functional's own valence edge of GaN, where that layer comes nearest to the defect. A formation energy has the Fermi level there, and exchanges atoms with O₂ molecules. Atoms keep their numbers in the clean stack. The near atoms' places count from the defect's centre, with z across the layers. Each is at its periodic image nearest that, so a bond may cross the cell's edge. An IAO charge is an atom's charge in our DFT code's intrinsic atomic orbitals. A distortion includes any shift of whole layers against each other, which so small a cell can exaggerate.", "band_edges_eV": {"HSE06": {"GaN": {"valence": 0.0, "conduction": 3.21}, "amorphous HfO₂": {"valence": -0.88, "conduction": 4.68}}, "HISS": {"GaN": {"valence": 0.0, "conduction": 4.06}, "amorphous HfO₂": {"valence": -1.05, "conduction": 5.31}}, "TASK": {"GaN": {"valence": 0.0, "conduction": 3.11}, "amorphous HfO₂": {"valence": -0.75, "conduction": 4.57}}, "r²SCAN": {"GaN": {"valence": 0.0, "conduction": 2.36}, "amorphous HfO₂": {"valence": -0.67, "conduction": 3.78}}, "G₀W₀ from HSE06, in the bulk crystal, on HSE06's scale, with no like correction to the defect's levels": {"known_error": "G₀W₀'s edges aren't shown to be better than the hybrids'. It has no vertex terms or vibrations, its gap of Si is 1.41 eV, or 26% over the 1.12 measured at room temperature, and a start from r²SCAN made seven crystals' gaps 6 to 15% narrower.", "GaN": {"valence": -0.8, "conduction": 3.11}}}, "lowest held charges as the Fermi level rises through the gap of GaN": {"HSE06": ["0", "−2"], "HISS": ["0", "−2"], "TASK": ["0", "−2"], "r²SCAN": ["0", "−2"]}, "charge_transition_levels": [{"charges": "0/−1", "eV": {"HSE06": 1.24, "HISS": 1.63, "TASK": 0.48, "r²SCAN": 0.46}, "against GaN": {"in the gap": ["HSE06", "HISS", "TASK", "r²SCAN"]}, "in_HSE06": {"both_charges_can_be_the_lowest": false, "mass_weighted_distortion_angstrom_root_u": 5.6, "note": "The two charges differ in their bonds, so the distortion and any relaxation energy include that rebonding, which may have a barrier.", "from the edges of GaN, eV": {"over_valence": 1.24, "under_conduction": 1.97}, "from the edges of amorphous HfO₂, eV": {"over_valence": 2.12, "under_conduction": 3.44}}}, {"charges": "0/−2", "eV": {"HSE06": 0.68, "HISS": 0.89, "TASK": 0.27, "r²SCAN": 0.16}, "against GaN": {"in the gap": ["HSE06", "HISS", "TASK", "r²SCAN"]}, "in_HSE06": {"both_charges_can_be_the_lowest": true, "mass_weighted_distortion_angstrom_root_u": 28.3, "note": "The two charges differ in their bonds, so the distortion and any relaxation energy include that rebonding, which may have a barrier.", "from the edges of GaN, eV": {"over_valence": 0.68, "under_conduction": 2.53}, "from the edges of amorphous HfO₂, eV": {"over_valence": 1.56, "under_conduction": 4.0}}}, {"charges": "−1/−2", "eV": {"HSE06": 0.12, "HISS": 0.15, "TASK": 0.06, "r²SCAN": -0.14}, "against GaN": {"in the gap": ["HSE06", "HISS", "TASK"], "under the valence edge": ["r²SCAN"]}, "in_HSE06": {"both_charges_can_be_the_lowest": false, "mass_weighted_distortion_angstrom_root_u": 26.8, "note": "The two charges differ in their bonds, so the distortion and any relaxation energy include that rebonding, which may have a barrier.", "from the edges of GaN, eV": {"over_valence": 0.12, "under_conduction": 3.09}, "from the edges of amorphous HfO₂, eV": {"over_valence": 1.0, "under_conduction": 4.56}, "at the fixed atoms of charge −1": {"vertical_level_eV": 2.6, "relaxation_energy_eV": 2.48}}}], "U = E(q+1) + E(q−1) − 2E(q), in eV, by q": {"−1": {"HSE06": -1.12, "HISS": -1.48, "TASK": -0.43, "r²SCAN": -0.6}}, "charge_states": [{"charge": "0", "formation_energy_eV": {"HSE06": 1.0, "HISS": 0.94, "r²SCAN": 0.83}, "in_HSE06": {"net_spin_moment_mu_B": 0, "atoms": [{"atom": "O264", "bonds_angstrom": {"O219": 1.437, "Hf181": 2.184, "Hf224": 2.233, "Hf185": 2.636}, "bond_angles_degrees": [76.2, 93.8, 98.6, 117.2, 130.8, 136.7], "iao_charge": -0.42}, {"atom": "O152", "bonds_angstrom": {"Ga137": 1.866, "Hf223": 1.983, "Hf238": 2.253}, "bond_angles_degrees": [104.4, 109.8, 130.6], "iao_charge": -0.74, "iao_charge_in_the_clean_stack": -0.79}, {"atom": "Hf222", "bonds_angstrom": {"O179": 2.063, "O211": 2.069, "O193": 2.097, "O156": 2.112, "O218": 2.183, "O239": 2.363, "O234": 2.422, "O235": 2.65}, "iao_charge": 1.6, "iao_charge_in_the_clean_stack": 1.64}, {"atom": "O153", "bonds_angstrom": {"Ga138": 1.799, "Hf204": 1.935}, "bond_angles_degrees": [120.0], "iao_charge": -0.78, "iao_charge_in_the_clean_stack": -0.76}, {"atom": "Hf181", "bonds_angstrom": {"O209": 1.93, "O257": 2.032, "O199": 2.12, "O264": 2.184, "O229": 2.205, "O205": 2.357, "O247": 2.509}, "iao_charge": 1.52, "iao_charge_in_the_clean_stack": 1.54}, {"atom": "O186", "bonds_angstrom": {"Hf196": 2.039, "Hf185": 2.072, "Hf178": 2.113}, "bond_angles_degrees": [98.0, 113.2, 136.8], "iao_charge": -0.76, "iao_charge_in_the_clean_stack": -0.75}, {"atom": "O219", "bonds_angstrom": {"O264": 1.437, "Hf221": 2.164, "Hf223": 2.242, "Hf224": 2.349}, "bond_angles_degrees": [67.4, 97.3, 101.7, 114.7, 125.5, 130.5], "iao_charge": -0.42, "iao_charge_in_the_clean_stack": -0.81}, {"atom": "O240", "bonds_angstrom": {"Hf178": 2.046, "Hf227": 2.161, "Hf174": 2.258}, "bond_angles_degrees": [102.5, 107.8, 144.1], "iao_charge": -0.8, "iao_charge_in_the_clean_stack": -0.82}], "new_bonds_angstrom": {"O164–Hf228": 2.8, "Hf181–O205": 2.36, "Hf181–O264": 2.18, "Hf185–O264": 2.64, "Hf187–O232": 2.28, "O193–Hf222": 2.1, "O219–O264": 1.44, "Hf222–O234": 2.42, "Hf222–O239": 2.36, "Hf224–O264": 2.23, "Hf228–O247": 2.2}, "broken_bonds_angstrom": {"O152–Hf222": 3.55, "O153–Hf222": 3.31, "Hf181–O186": 3.11, "Hf181–O219": 3.12, "O240–Hf263": 3.05}, "largest_move_of_a_host_atom_angstrom": {"within 5 Å": 0.88, "beyond": 1.03}, "included_correction_for_periodic_images_eV": -0.01, "near_atoms_angstrom": {"O264": [0.0, 0.0, 0.0], "O219": [0.18, -1.35, -0.46], "Hf181": [-1.44, 0.32, 1.61], "Hf224": [-1.58, -0.25, -1.56], "O199": [-0.39, 2.12, 1.22], "O247": [-1.99, 1.49, -0.54], "Hf185": [1.76, 1.84, 0.67], "O163": [0.16, -0.03, -2.66], "O235": [2.61, 0.4, -0.49], "O229": [-2.52, -0.97, 0.19], "Hf223": [1.9, -0.94, -1.84], "O257": [-0.67, -1.4, 2.38], "O202": [1.78, -1.53, 1.87], "Hf221": [0.15, -2.85, 1.09], "O186": [1.38, 1.19, 2.6], "O241": [0.97, 3.06, -0.83], "Hf172": [-0.98, 3.31, -0.49], "Hf196": [0.98, -0.59, 3.52], "O205": [-0.68, 0.73, 3.8], "O209": [-3.27, 0.64, 2.13], "O234": [3.62, 1.18, 1.48], "Hf178": [0.07, 2.74, 3.19], "O153": [2.72, 2.41, -2.78], "O179": [3.48, 3.01, -0.21], "O152": [3.66, -0.79, -2.75], "O193": [-4.53, 1.24, 0.09], "Hf204": [2.55, 4.05, -1.75], "O218": [5.19, -0.54, -0.14], "Hf222": [4.97, 1.61, -0.48], "Hf238": [5.03, -2.13, -1.57], "Ga138": [2.4, 2.42, -4.55], "Ga137": [3.4, -0.63, -4.59], "O240": [0.32, 4.75, 3.5], "Hf174": [1.05, 5.66, 1.57], "O239": [5.46, 2.74, 1.53], "O156": [-5.67, 1.52, -2.42], "O211": [-5.44, 3.35, -0.78], "Hf227": [0.45, 4.87, 5.65]}}, "higher_forms_without_the_electronic_search": {"r²SCAN": [{"eV_higher": 0.05, "net_spin_moment_mu_B": 0, "new_bonds_angstrom": {"O151–O219": 1.48, "O164–Hf228": 2.6, "Hf177–O182": 2.6, "Hf181–O264": 2.12, "O193–Hf222": 2.07, "Hf221–O264": 2.2, "Hf222–O234": 2.43, "Hf222–O239": 2.35, "Hf223–O264": 2.36, "Hf224–O264": 2.21, "Hf228–O247": 2.34}, "broken_bonds_angstrom": {"O152–Hf222": 3.68, "O153–Hf222": 3.37, "Hf181–O186": 3.24, "Hf181–O219": 4.3, "O219–Hf224": 2.89, "Hf222–O235": 2.93}}, {"eV_higher": 0.19, "net_spin_moment_mu_B": 0, "new_bonds_angstrom": {"O164–Hf228": 2.8, "Hf172–O264": 2.17, "Hf185–O264": 2.13, "O193–Hf222": 2.11, "Hf222–O234": 2.41, "Hf222–O239": 2.34, "Hf228–O247": 2.39, "O241–O264": 1.49}, "broken_bonds_angstrom": {"O152–Hf222": 3.58, "O153–Hf222": 3.36, "Hf184–O233": 2.84, "Hf226–O233": 3.33}}, {"eV_higher": 0.28, "net_spin_moment_mu_B": 0, "new_bonds_angstrom": {"Hf172–O264": 2.2, "Hf185–O264": 2.15, "Hf228–O247": 2.53, "O241–O264": 1.48}}, {"eV_higher": 0.74, "net_spin_moment_mu_B": 0, "new_bonds_angstrom": {"Hf172–O264": 2.16, "Hf224–O264": 2.17, "O247–O264": 1.48}}]}}, {"charge": "−1", "formation_energy_eV": {"HSE06": 2.24, "HISS": 2.56, "r²SCAN": 1.28}, "in_HSE06": {"net_spin_moment_mu_B": 1, "atoms": [{"atom": "O264", "bonds_angstrom": {"Hf181": 2.162, "Hf224": 2.227, "Hf185": 2.319}, "bond_angles_degrees": [90.7, 103.6, 146.8], "iao_charge": -0.63}, {"atom": "O219", "bonds_angstrom": {"Hf221": 2.051, "Hf223": 2.133, "Hf224": 2.249}, "bond_angles_degrees": [99.8, 124.8, 131.2], "iao_charge": -0.6, "iao_charge_in_the_clean_stack": -0.81}, {"atom": "O152", "bonds_angstrom": {"Ga137": 1.849, "Hf223": 2.043, "Hf238": 2.216}, "bond_angles_degrees": [105.1, 113.9, 130.0], "iao_charge": -0.76, "iao_charge_in_the_clean_stack": -0.79}, {"atom": "Hf222", "bonds_angstrom": {"O179": 2.061, "O211": 2.076, "O193": 2.13, "O156": 2.135, "O218": 2.188, "O239": 2.4, "O234": 2.417, "O235": 2.42}, "iao_charge": 1.6, "iao_charge_in_the_clean_stack": 1.64}, {"atom": "O153", "bonds_angstrom": {"Ga138": 1.794, "Hf204": 1.933}, "bond_angles_degrees": [121.7], "iao_charge": -0.78, "iao_charge_in_the_clean_stack": -0.76}, {"atom": "Hf181", "bonds_angstrom": {"O209": 1.96, "O257": 2.032, "O199": 2.126, "O264": 2.162, "O229": 2.176, "O205": 2.465, "O247": 2.471}, "iao_charge": 1.52, "iao_charge_in_the_clean_stack": 1.54}, {"atom": "O186", "bonds_angstrom": {"Hf196": 2.028, "Hf185": 2.05, "Hf178": 2.115}, "bond_angles_degrees": [100.2, 114.4, 139.6], "iao_charge": -0.75, "iao_charge_in_the_clean_stack": -0.75}, {"atom": "O240", "bonds_angstrom": {"Hf178": 2.046, "Hf227": 2.15, "Hf174": 2.278}, "bond_angles_degrees": [102.6, 107.3, 144.5], "iao_charge": -0.8, "iao_charge_in_the_clean_stack": -0.82}], "new_bonds_angstrom": {"Hf181–O205": 2.46, "Hf181–O264": 2.16, "Hf185–O264": 2.32, "Hf187–O232": 2.29, "O193–Hf222": 2.13, "Hf222–O234": 2.42, "Hf222–O239": 2.4, "Hf224–O264": 2.23, "Hf228–O247": 2.18}, "broken_bonds_angstrom": {"O152–Hf222": 3.55, "O153–Hf222": 3.29, "Hf181–O186": 2.92, "Hf181–O219": 3.35, "O240–Hf263": 3.03}, "largest_move_of_a_host_atom_angstrom": {"within 5 Å": 1.0, "beyond": 0.4}, "hirshfeld_spins": {"O264": 0.46, "O219": 0.45}, "hyperfine_couplings_MHz": [{"atom": "O264", "isotope": "O-17", "isotropic": -95.9, "principal_values": [-260.5, -13.8, -13.4]}, {"atom": "O219", "isotope": "O-17", "isotropic": -60.8, "principal_values": [-221.3, 18.7, 20.2]}, {"atom": "O199", "isotope": "O-17", "isotropic": -10.7, "principal_values": [-24.7, -3.8, -3.7]}, {"atom": "Hf221", "isotope": "Hf-177", "isotropic": -13.5, "principal_values": [-14.6, -13.7, -12.1]}], "localised_orbitals": [{"eV": 2.32, "spin": "down", "filling": 0.0, "share_on_the_near_atoms": 0.93, "largest_shares": {"O264": 0.41, "O219": 0.39}}], "included_correction_for_periodic_images_eV": 0.04, "near_atoms_angstrom": {"O264": [0.11, 0.28, -0.04], "O219": [0.08, -1.67, -0.7], "Hf181": [-1.36, 0.37, 1.54], "Hf224": [-1.47, -0.26, -1.52], "O247": [-2.0, 1.51, -0.56], "Hf185": [1.7, 1.83, 0.61], "O199": [-0.47, 2.27, 1.25], "Hf223": [1.81, -0.93, -1.7], "O229": [-2.48, -0.94, 0.21], "O163": [0.2, -0.01, -2.71], "O257": [-0.65, -1.35, 2.37], "O235": [2.75, 0.48, -0.55], "Hf221": [0.12, -2.79, 1.02], "O202": [1.79, -1.52, 1.86], "O186": [1.27, 1.17, 2.51], "O241": [0.95, 3.11, -0.84], "Hf172": [-1.01, 3.35, -0.52], "Hf196": [1.01, -0.57, 3.52], "O209": [-3.21, 0.68, 2.11], "O205": [-0.65, 0.77, 3.87], "O234": [3.58, 1.19, 1.51], "Hf178": [0.05, 2.77, 3.19], "O152": [3.58, -0.83, -2.72], "O179": [3.46, 3.03, -0.2], "O153": [2.73, 2.45, -2.78], "O193": [-4.56, 1.22, 0.11], "Hf204": [2.55, 4.07, -1.74], "Hf222": [4.91, 1.58, -0.48], "O218": [5.2, -0.55, -0.09], "Hf238": [4.99, -2.1, -1.57], "Ga138": [2.41, 2.42, -4.55], "Ga137": [3.38, -0.64, -4.55], "O240": [0.3, 4.77, 3.51], "Hf174": [1.03, 5.69, 1.55], "O239": [5.45, 2.74, 1.55], "O156": [-5.68, 1.46, -2.41], "O211": [-5.48, 3.32, -0.79], "Hf227": [0.44, 4.89, 5.65]}}}, {"charge": "−2", "formation_energy_eV": {"HSE06": 2.36, "HISS": 2.71, "r²SCAN": 1.14}, "in_HSE06": {"net_spin_moment_mu_B": 0, "atoms": [{"atom": "O264", "bonds_angstrom": {"Hf185": 2.002, "Hf172": 2.138, "Hf181": 2.181, "Hf224": 2.735}, "bond_angles_degrees": [73.9, 98.5, 98.9, 101.2, 106.1, 162.2], "iao_charge": -0.75}, {"atom": "N7", "bonds_angstrom": {"Ga20": 1.917, "Ga25": 1.922, "Ga21": 1.958, "Hf252": 2.687}, "bond_angles_degrees": [81.1, 94.5, 107.4, 107.6, 112.5, 146.5], "iao_charge": -0.93, "iao_charge_in_the_clean_stack": -0.92}, {"atom": "Hf215", "bonds_angstrom": {"O190": 1.99, "O169": 2.026, "O251": 2.034, "O248": 2.04, "O243": 2.095}, "iao_charge": 1.59, "iao_charge_in_the_clean_stack": 1.61}, {"atom": "O152", "bonds_angstrom": {"Ga137": 1.845, "Hf223": 2.057, "Hf238": 2.212}, "bond_angles_degrees": [105.5, 116.3, 127.7], "iao_charge": -0.77, "iao_charge_in_the_clean_stack": -0.79}, {"atom": "Hf222", "bonds_angstrom": {"O211": 2.056, "O179": 2.084, "O193": 2.111, "O239": 2.22, "O218": 2.226, "O156": 2.239, "O234": 2.295, "O235": 2.434}, "iao_charge": 1.56, "iao_charge_in_the_clean_stack": 1.64}, {"atom": "O153", "bonds_angstrom": {"Ga138": 1.797, "Hf204": 1.934}, "bond_angles_degrees": [123.7], "iao_charge": -0.78, "iao_charge_in_the_clean_stack": -0.76}, {"atom": "Hf174", "bonds_angstrom": {"O180": 2.047, "O198": 2.082, "O203": 2.101, "O200": 2.184, "O207": 2.19, "O171": 2.219}, "iao_charge": 1.62, "iao_charge_in_the_clean_stack": 1.62}, {"atom": "O240", "bonds_angstrom": {"Hf178": 2.029, "Hf263": 2.212, "Hf227": 2.241}, "bond_angles_degrees": [92.4, 101.8, 107.5], "iao_charge": -0.81, "iao_charge_in_the_clean_stack": -0.82}], "new_bonds_angstrom": {"Hf172–O264": 2.14, "Hf177–O182": 2.58, "Hf181–O264": 2.18, "Hf185–O264": 2.0, "O193–Hf222": 2.11, "O199–Hf261": 2.18, "Hf213–O249": 2.76, "Hf215–O248": 2.04, "Hf222–O234": 2.3, "Hf222–O239": 2.22, "Hf224–O264": 2.73, "Hf228–O247": 2.16, "Hf230–O237": 2.49}, "broken_bonds_angstrom": {"N7–Hf215": 3.38, "O152–Hf222": 3.67, "O153–Hf222": 3.51, "Hf174–O240": 2.84, "Hf177–O207": 3.09, "Hf185–O199": 3.21, "Hf201–O210": 3.11, "O206–Hf226": 3.13, "Hf215–O254": 3.29}, "largest_move_of_a_host_atom_angstrom": {"within 5 Å": 1.11, "beyond": 0.98}, "included_correction_for_periodic_images_eV": 0.07, "near_atoms_angstrom": {"O219": [-0.08, -1.13, -0.34], "O264": [0.09, 1.36, -0.44], "Hf181": [-1.06, 0.32, 1.09], "O186": [0.76, 1.0, 1.97], "Hf224": [-1.65, -0.26, -1.78], "Hf223": [1.73, -0.81, -1.64], "O247": [-2.21, 1.35, -0.59], "Hf185": [1.73, 2.06, 0.48], "O257": [-0.67, -1.29, 2.34], "O163": [0.12, -0.09, -2.78], "O235": [2.73, 0.58, -0.55], "Hf221": [0.15, -2.69, 1.02], "O229": [-2.72, -1.12, -0.2], "O202": [1.79, -1.56, 1.84], "O199": [-1.29, 2.45, 1.5], "Hf172": [-0.99, 3.2, -0.6], "O241": [0.96, 3.68, -0.66], "O234": [3.55, 1.33, 1.49], "Hf178": [-0.14, 2.72, 3.16], "O198": [1.19, -4.14, 0.07], "O171": [1.41, 3.61, 1.93], "O153": [2.45, 2.57, -2.73], "O152": [3.5, -0.75, -2.69], "O179": [3.43, 3.2, -0.2], "O193": [-4.6, 1.3, 0.21], "O203": [0.53, -4.2, 2.49], "O248": [-2.26, 2.63, 3.7], "O218": [5.14, -0.48, -0.03], "Hf222": [4.88, 1.71, -0.34], "O180": [-0.87, 5.08, 0.64], "Hf204": [2.57, 4.26, -1.78], "Hf238": [4.92, -1.98, -1.52], "Ga138": [2.38, 2.44, -4.52], "Ga137": [3.35, -0.63, -4.53], "O240": [-0.41, 4.67, 3.64], "Hf174": [0.94, 5.71, 1.36], "O169": [-2.17, 0.43, 5.66], "O190": [-4.71, 2.13, 3.32], "O200": [2.57, 5.59, -0.09], "Hf215": [-3.59, 1.66, 4.9], "O239": [5.38, 2.96, 1.42], "O156": [-5.74, 1.47, -2.4], "O211": [-5.55, 3.39, -0.9], "O243": [-4.58, -0.19, 4.93], "O207": [3.31, -5.46, 2.35], "Hf263": [-2.55, 4.71, 4.2], "Hf252": [-3.24, -1.42, 5.98], "Hf227": [0.25, 4.94, 5.76], "O251": [-3.64, 3.55, 5.65], "N7": [-4.24, 0.2, 7.87], "Ga25": [-2.52, 0.7, 8.56], "Ga20": [-4.7, -1.49, 8.65], "Ga21": [-5.64, 1.47, 8.36]}}, "higher_forms_without_the_electronic_search": {"r²SCAN": [{"eV_higher": 0.21, "net_spin_moment_mu_B": 0, "new_bonds_angstrom": {"N1–Hf250": 2.73, "Hf172–O264": 2.12, "Hf174–O241": 2.37, "Hf177–O182": 2.45, "Hf181–O264": 2.26, "Hf185–O264": 1.98, "O193–Hf222": 2.13, "O199–Hf261": 2.1, "Hf214–O237": 2.31, "Hf215–O248": 2.28, "Hf222–O234": 2.83, "Hf222–O239": 2.16, "Hf228–O247": 2.19}, "broken_bonds_angstrom": {"N7–Hf215": 3.2, "O152–Hf222": 3.51, "O153–Hf222": 3.51, "O171–Hf192": 3.14, "Hf174–O240": 3.05, "Hf177–O207": 3.29, "Hf185–O199": 3.21, "Hf214–O233": 3.08, "Hf250–O254": 3.2}}, {"eV_higher": 0.59, "net_spin_moment_mu_B": 0, "new_bonds_angstrom": {"N1–Hf250": 2.64, "Ga149–O241": 1.92, "O164–Hf228": 2.06, "Hf172–O264": 2.03, "O173–Hf245": 2.57, "Hf174–O264": 2.49, "Hf177–O182": 2.46, "Hf185–O264": 2.04, "Hf192–O211": 2.82, "O193–Hf222": 2.2, "O199–Hf261": 2.08, "Hf204–O264": 2.1, "Hf214–O237": 2.3, "Hf215–O248": 2.23, "Hf222–O239": 2.17}, "broken_bonds_angstrom": {"N7–Hf215": 3.21, "O152–Hf222": 3.48, "O153–Hf222": 2.98, "O171–Hf192": 3.15, "Hf174–O240": 2.93, "Hf177–O207": 3.3, "Hf185–O199": 3.26, "Hf185–O241": 3.98, "Hf214–O233": 3.11, "Hf222–O235": 3.04, "Hf250–O254": 3.27}}]}}], "to_add_to_HSE06's_formation_energies_eV": {"with O from amorphous HfO₂ that is in equilibrium with the element Hf": 5.2}, "agreement_of_the_functionals": {"formation_energies_of_one_sign": "3 of 3"}, "run_times": ["r²SCAN relaxation in our DFT code (263 atoms): 176 s on 16 vCPUs (AMD EPYC).", "search of the defect's forms with the learned potential PET-MAD, 2 runs (264 atoms): 560 to 630 s each on 16 vCPUs (AMD EPYC, Intel Xeon).", "r²SCAN single point with a search for lower states in our DFT code (263 atoms): 182 s on 32 vCPUs (AMD EPYC).", "r²SCAN rough single points on the proposed forms in our DFT code, 8 runs (264 atoms): 263 to 638 s each on 16 vCPUs (AMD EPYC 9755, Intel Xeon 6975P-C, Intel Xeon Platinum 8259CL, Intel Xeon Platinum 8488C).", "r²SCAN relaxation in our DFT code, 24 runs (263 to 264 atoms): 13 to 26 s each on one H100.", "relaxations with a learned potential, and not DFT, 6 runs (264 atoms): 12 to 36 s each on one shared H100.", "r²SCAN single point with a search for lower states in our DFT code, 4 runs (264 atoms): 18 s each on one H100.", "HSE06 relaxation in our DFT code, 2 runs (263 to 526 atoms): 33 to 49 s each on one H200.", "HSE06 single point with a search for lower states in our DFT code (263 atoms): 1,140 s on 32 vCPUs (AMD EPYC).", "HSE06 relaxation in our DFT code, 8 runs (264 to 527 atoms): 25 to 166 s each on one H100.", "HSE06 single point with a search for lower states in our DFT code, 4 runs (264 atoms): 56 to 62 s each on one H100.", "HISS single point with a search for lower states in our DFT code, 3 runs (264 atoms): 72 to 78 s each on one H100.", "HISS single point with a search for lower states in our DFT code (263 atoms): 1,463 s on 32 vCPUs (AMD EPYC).", "TASK single point with a search for lower states in our DFT code, 3 runs (264 atoms): 18 s each on one H100.", "TASK single point with a search for lower states in our DFT code (263 atoms): 170 s on 32 vCPUs (AMD EPYC)."]}